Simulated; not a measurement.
{"formula": "Na2VBr4", "space_group": "Cmmm", "property": "magnetic ordering temperature, exchange couplings and magnons", "method": {"name": "r²SCAN+U+rVV10 (U = 1 eV on V) fit to collinear orders' energies, with a classical Monte Carlo", "program": "The DFT code and UppASD 6.0.2", "known_error": "On oxides and fluorides with a U it was mostly too low, and came within a quarter of the measured ordering temperature for 7 of 9 in our first test but only 1 of 11 in a second, where it gave 0.1 to 2 times the measured one, and it was far too high for a ferromagnetic iodide."}, "notes": ["These values belong to the calculated collinear order, which may well not be the real one, and another order would have others.", "The couplings are from the energies of collinear orders, with the relaxed crystal held. 12 runs were made, in cells of up to 28 atoms. The k-meshes have 16 to 36 points.", "The Curie–Weiss temperature is much rougher than an ordering temperature, and can have the wrong sign where couplings compete.", "A coupling's neighbours are the number of such pairs that an atom of its first site has, on average.", "With the same couplings, quantum spins S would have mean-field and Curie–Weiss temperatures (S + 1)/S times as large as these classical ones.", "With a U the couplings and magnons may still be too strong. Classical spins order too low, which can hide that in the temperature.", "The remaining notes are on the crystal's structure and ground state.", "In our tests on five chlorides and bromides, the gap in r²SCAN with a U was up to 1.5 eV too narrow.", "r²SCAN+U+rVV10 can choose the wrong magnetic order, or give one to a crystal that really has none."], "caution": "Some of these results are doubtful; see the notes after them.", "structure": {"cell": {"a": 8.36, "b": 11.569, "c": 3.963}, "sites": [["Na", "4e", 0.25, 0.25, 0], ["V", "2c", 0.5, 0, 0.5], ["Br", "4g", 0.2819, 0, 0], ["Br", "4j", 0, 0.2688, 0.5]], "relaxed_in": "r²SCAN+U+rVV10 (U = 1 eV on V)", "starting_structure": "a calculated one, made by putting other elements into a structure from the Materials Project or the Crystallography Open Database and relaxing it with the learned potential PET-OMat"}, "values": {"curie_temperature_K": null, "mean_field_temperature_K": 12, "curie_weiss_temperature_K": 12, "model_keeps_the_order": true, "magnon_bandwidth_meV": 4.5, "mean_spins_with_what_they_induce_μB": {"V": 3.0}, "chief_couplings": [{"pair": "V–V", "distance_Å": 3.96, "neighbours": 2, "J_meV": 1.68}, {"pair": "V–V", "distance_Å": 7.93, "neighbours": 2, "J_meV": -0.19}]}, "ground_state": {"method": "r²SCAN+U+rVV10", "program": "dft", "energy_above_hull_meV_per_atom": 18, "magnetic_order": "ferromagnetic", "kind_of_order_is_decided_in_this_method": false}, "notes_on_the_results": {"notes": ["They are fitted to E = −Σ J e·e over pairs of unit vectors, so a positive J favours parallel spins. There are 3 couplings, out to 7.9 Å, which take in those of longer bonds. Of the couplings, 1 is too small to tell from none, and taken as none. The fit misses the energies by 0.12 meV per spin, where those energies span 3.6 meV per spin. So large a misfit could hide weak couplings that matter, so the results are rough.", "All of one atom's couplings add up to: V +2.97 meV.", "In the model this order is stable against every small turn, so no spiral, canting or other order lies lower.", "In a classical Monte Carlo (UppASD) it orders at 0.31 K, against 12 K in mean field. Its couplings of over a twentieth of the strongest join the spins only into chains. The Monte Carlo's figure then rests on what little holds the order together, and on the shape of the sample that was simulated, so it isn't given as a value. Whether and where the real crystal orders would also depend on quantum fluctuations and on the anisotropy, which is left out.", "The magnons are from linear spin-wave theory without anisotropy, and some spins twist almost freely, at least in one direction, so no stiffness is given for the long waves.", "The remaining notes are on the crystal's structure and ground state.", "The magnetic order is undecided, since the lowest states are too close to rank with confidence.", "The gap depends on the order: in r²SCAN+U+rVV10 and on the same k-points, another state, with opposed spins and no net moment, has a gap that is 0.20 eV wider."]}, "run_times": {"this_property": ["r²SCAN+U+rVV10 single point, 8 runs (14 atoms, spin-polarised): from 10 s (24 k-points) to 35 s (30 k-points) on 4 vCPUs, summing to 3.2 min.", "r²SCAN+U+rVV10 single point, 4 runs (28 atoms, 16 k-points, spin-polarised): 12 to 15 s each on 16 vCPUs (Intel Xeon), summing to 52 s.", "UppASD, classical Heisenberg Monte Carlo temperature scan with the model's ground state and spin waves (1 spin and 2 couplings per cell, supercells of some thousands of spins): 33 s on 16 vCPUs (AMD EPYC).", "Together these used 35 vCPU-minutes."]}}